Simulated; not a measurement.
{"formula": "BaPr2FeS5", "space_group": "I4/mcm", "property": "orbital make-up of the electronic states", "method": {"name": "r²SCAN, with Löwdin's projections of the states", "program": "our DFT code", "known_error": "In our tests on 61 crystals, our DFT code and VASP agreed within 0.05 eV on a centre and 1 point on a share nine times in ten, but another choice of orbitals often changes a share by 10 to 60% of itself, and typically moves a centre by 0.1 eV, or by 0.3 for an early metal's d and 0.7 for a metal's p."}, "notes": ["Our DFT code projects the states on free atoms' orbitals, made orthogonal by Löwdin's method, and our own script averages over energy, so counts and shares are approximate.", "A shell's centre is the mean energy of the middle 80% of its filled states, over all its element's atoms, and its marks are the means around their 10% and 90% points. Its count includes its share of the bonds, so a formally empty shell has one too.", "Energies are from the valence-band top, and states are counted down to −12 eV, or −17 for Ba 5p, Pr 5d and S 3p. A shell may have gaps between its marks, so its centre is a mean and needn't be a level. Weight in a distant band can pull a mark far out, and the centre too.", "The shares of the highest filled and the lowest empty state are means over any states that are degenerate with them. Those within 0.3 eV can differ, since a flatter band nearby can outweigh that state.", "The rest of the states lies in shells that aren't named, such as most elements' outer s, or in no orbital, as between the atoms. Most metals' empty p shells aren't projected on, so their neighbours' counts and shares take in part of that weight.", "The empty d shell of Ba is projected on for the shares, and not for the counts.", "The d shells of Ba and Pr are wide enough to take in part of the neighbours' states, so their weight in the filled states can be too high.", "These states are calculated without spin–orbit coupling, which would split Ba 5p.", "The remaining notes are on the crystal's structure and ground state.", "Pr is calculated as trivalent, with its 4f electrons held in the core, so their moment and levels are left out. Its PAW file is pslibrary's, regenerated with an added f projector that was set by agreement with VASP.", "r²SCAN can choose the wrong magnetic order, or give one to a crystal that really has none."], "caution": "The crystal's structure or ground state is in some doubt; see the notes after the results.", "structure": {"cell": {"a": 7.943, "c": 13.522}, "sites": [["Ba", "4a", 0, 0, 0.25], ["Pr", "8h", 0.1618, 0.6618, 0], ["Fe", "4b", 0, 0.5, 0.25], ["S", "4c", 0, 0, 0], ["S", "16l", 0.1484, 0.6484, 0.3633]], "relaxed_in": "r²SCAN", "starting_structure": "a calculated one from the Materials Project"}, "values": {"filled_shells": {"Ba 5p": {"electrons_per_atom": 6.0, "centre_eV": -13.53, "lower_mark_eV": -14.1, "upper_mark_eV": -12.7}, "Pr 5d": {"electrons_per_atom": 1.9, "centre_eV": null, "lower_mark_eV": null, "upper_mark_eV": -1.7}, "Fe 3d": {"electrons_per_atom": 6.4, "centre_eV": -3.7, "lower_mark_eV": -5.3, "upper_mark_eV": -0.7}, "S 3p": {"electrons_per_atom": 4.9, "centre_eV": -3.41, "lower_mark_eV": -5.1, "upper_mark_eV": -1.8}}, "shares_within_0.3_eV_of_the_valence_band_top_percent": {"Fe 3d": 70, "Pr 5d": 15, "S 3p": 7, "Ba 5d": 2, "the rest": 6}, "shares_within_0.3_eV_of_the_conduction_band_bottom_percent": {"Fe 3d": 75, "S 3p": 15, "Pr 5d": 3, "Ba 5d": 2, "the rest": 4}, "shares_of_the_highest_filled_state_percent": {"Fe 3d": 71, "Pr 5d": 14, "S 3p": 7, "Ba 5d": 2, "the rest": 6}, "shares_of_the_lowest_empty_state_percent": {"Fe 3d": 81, "S 3p": 9, "Pr 5d": 4, "Ba 5d": 3, "the rest": 3}}, "ground_state": {"method": "r²SCAN", "program": "our DFT code", "energy_above_hull_meV_per_atom": 11, "magnetic_order_without_4f_moments": "antiferromagnetic"}, "notes_on_the_results": {"notes": ["Part of Pr 5d lies far down, among the s bands, which pull its lower mark down to −12.3 eV, and can pull its centre too, which comes out at −4.46 eV, so neither is given as a value.", "The highest energy at which Ba 5p holds most of the states is −13.56 eV, with no empty range between that and the next filled states.", "The remaining notes are on the crystal's structure and ground state.", "Calculated moments can open a gap as narrow as this crystal's in one that is really a metal, as r²SCAN's do in TaSe₂, though a real gap may also be wider."]}, "run_times": {"this_property": ["Our DFT code, r²SCAN single point with density of states, 2 runs (36 atoms, 48 k-points, 245-point k-mesh for the density of states, spin-polarised): 2.3 min each on 16 vCPUs (AMD EPYC).", "Of these, the runs added for the analysis of the shells (methods run: r²SCAN) used 36 vCPU-minutes.", "Of these, the runs added for the analysis of the band edges (methods run: r²SCAN) used 37 vCPU-minutes.", "A calculation may also rest on runs that weren't added for it."]}}